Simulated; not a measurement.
{"formula": "Na2CrSnBr6", "space_group": "P1", "property": "relaxed structure and formation energy", "method": {"name": "r²SCAN+U+rVV10 (U = 1 eV on Cr)", "program": "dft", "known_error": "On oxides and halides with a U in our tests, it missed measured formation enthalpies by 0.03 eV per atom and volumes by 2% on average. Its competing phases and elements may have used any of our builds. Put on one zero, their energies agreed within 0.13 meV per atom in nine of ten, but about one magnetic run in fifty ended in another state."}, "notes": ["A learned potential took the relaxation's first steps, and DFT finished it. No distortion of lower symmetry was looked for, except any that an order of spins or orbitals brings, so the crystal may be unstable against one.", "The values with spin–orbit coupling rest on a further run, with no atom moved and the spins started along c. All the others leave it out.", "The hull is built from a list of measured and predicted phases of these elements, in the same method. Most of those were relaxed by a learned potential and then loosely by DFT, which in a few left the potential's cell as it was.", "The energies of the metals with a U, and of O₂, F₂ and Cl₂, each have a shift that is fitted to measured formation enthalpies.", "A label such as Na1 counts that element's sites, in the structure's order.", "The formation energy is relative to bcc Na, Cr's fitted energy, grey Sn and solid Br₂.", "Our list of phases has no other structure of this formula, so none was compared.", "Its gap is called direct or indirect in the zone of the magnetic cell, which is twice as large as the crystal's primitive cell and folds its bands.", "In our tests on five chlorides and bromides, the gap in r²SCAN with a U was up to 1.5 eV too narrow.", "r²SCAN+U+rVV10 can choose the wrong magnetic order, or give one to a crystal that really has none.", "With a U, an order of the d orbitals can distort a crystal far more than it really does."], "caution": "Some of these results are doubtful; see the notes after them.", "structure": {"cell": {"a": 7.059, "b": 7.149, "c": 7.578, "alpha": 62.68, "beta": 89.89, "gamma": 62.63}, "sites": [["Na", "1a", 0, 0, 0], ["Na", "1a", 0.4963, 0.004, 0.4775], ["Cr", "1a", 0.695, 0.6065, 0.062], ["Sn", "1a", 0.1941, 0.601, 0.5744], ["Br", "1a", 0.072, 0.1282, 0.2929], ["Br", "1a", 0.3023, 0.1044, 0.791], ["Br", "1a", 0.4355, 0.4946, 0.2707], ["Br", "1a", 0.602, 0.4872, 0.8123], ["Br", "1a", 0.7835, 0.7593, 0.2821], ["Br", "1a", 0.8998, 0.7794, 0.8085]], "relaxed_in": "r²SCAN+U+rVV10 (U = 1 eV on Cr)", "before_relaxation": {"source": "a calculated one from the Alexandria database", "space_group": "R3", "cell": {"a": 7.32, "c": 19.647}, "sites": [["Na", "3a", 0, 0, 0], ["Na", "3a", 0, 0, 0.4932], ["Cr", "3a", 0, 0, 0.6909], ["Sn", "3a", 0, 0, 0.1948], ["Br", "9b", 0.0133, 0.3799, 0.4317], ["Br", "9b", 0.0539, 0.6874, 0.2743]]}}, "values": {"formation_energy_eV_per_atom": -1.204, "energy_above_hull_meV_per_atom": 55, "band_gap_eV": 1.0, "gap_is_direct": true, "least_direct_gap_eV": 1.0, "density_g_per_cm3": 3.97, "volume_Å3_per_atom": 29.1, "magnetic_order": "antiferromagnetic", "kind_of_order_is_decided_in_this_method": false, "net_moment_μB_per_formula_unit": 0.0, "formation_energy_with_spin_orbit_eV_per_atom": -1.198, "band_gap_with_spin_orbit_eV": 0.99, "dimensions_of_bonding": 3, "is_polar": true, "nearest_neighbours_Å": {"Cr–Br": 2.58, "Na–Br": 2.83, "Sn–Br": 2.84}, "neighbours": {"Na1 and Na2": "6 Br at 2.83 to 3.12 Å [NaBr₆ octahedron, uneven bonds, angles 72 to 105°]", "Cr": "6 Br at 2.58 to 2.97 Å [CrBr₆ octahedron, uneven bonds, angles 84 to 95°]", "Sn": "6 Br at 2.84 to 3.05 Å [SnBr₆ octahedron, angles 83 to 99°]", "Br1 and Br2": "1 Cr at 2.83 to 2.97 Å, 2 Na at 2.83 to 2.95 Å and 1 Sn at 2.84 to 3.02 Å", "Br3, Br4, Br5 and Br6": "1 Cr at 2.58 to 2.60 Å, 2 Na at 2.87 to 3.12 Å and 1 Sn at 2.95 to 3.05 Å"}, "shortest_distances_of_other_pairs_Å": {"Na–Sn": 3.74, "Na–Cr": 3.8}, "lowest_mixture_of_other_formulas": [{"formula": "NaBr", "space_group": "Fm-3m", "share_of_atoms": 0.4, "formation_energy_eV_per_atom": -1.8, "structure_is_from": "the Materials Project"}, {"formula": "CrBr2", "space_group": "C2/m", "share_of_atoms": 0.3, "formation_energy_eV_per_atom": -0.964, "structure_is_from": "the Materials Project"}, {"formula": "SnBr2", "space_group": "Pnma", "share_of_atoms": 0.3, "formation_energy_eV_per_atom": -0.832, "structure_is_from": "the Materials Project"}], "energy_above_that_mixture_meV_per_atom": 55}, "notes_on_the_results": {"notes": ["The crystal's relaxation began in space group R3 with 10 atoms in the primitive cell, and didn't keep that symmetry.", "Through its 6 Br, Na1 shares a face with 1 Sn, edges with 3 Cr, and corners with 6 Na (Na–Br–Na 119 to 133°) and 3 Sn. Through its 6 Br, Na2 shares a face with 1 Cr, edges with 3 Sn, and corners with 6 Na (Na–Br–Na 119 to 133°) and 3 Cr. Through its 6 Br, Cr shares a face with 1 Na, edges with 3 Na, and corners with 3 Na and 6 Sn. Through its 6 Br, Sn shares a face with 1 Na, edges with 3 Na, and corners with 3 Na and 6 Cr.", "The magnetic order is undecided, since the lowest states are too close to rank with confidence. The spins lie 7.1 Å or more apart and hardly couple, so they would be paramagnetic at all but the lowest temperatures.", "The gap depends on the order: in r²SCAN+U+rVV10 and on the same k-points, another state, with a net moment of 4.0 μB per formula unit, has a gap that is 0.43 eV narrower.", "Occupations of the d shells' natural orbitals, out of 1 for each spin, with U = 1 eV on Cr: Cr, majority 0.99 × 3, 0.97, 0.31 and minority 0.16, 0.09, 0.05, 0.03 × 2.", "The electrons with a U may settle in several states, and this is the lowest that a search found in this cell. The orbitals with a U have less symmetry than the starting structure, and the atoms were free to follow."]}, "run_times": {"relaxation_and_ground_state": ["The learned potential PET-OMat, first guess at the structure, which DFT may not use (10 atoms): 10 s on 4 vCPUs (AMD EPYC).", "r²SCAN+U+rVV10 single point, 2 runs (10 atoms, 50 k-points, spin-polarised): 1.8 to 1.9 min each on 4 vCPUs (Intel Xeon).", "r²SCAN+U+rVV10 search for the lowest filling of the orbitals, 3 runs (spin-polarised, light settings): from 43 s (10 atoms, 12 k-points) to 4.0 min (10 atoms, 2×2×2 k-mesh) on 4 vCPUs (Intel Xeon), summing to 5.5 min.", "r²SCAN+U+rVV10 single point, 4 runs (10 atoms, 50 k-points, spin-polarised): 44 to 75 s each on 4 vCPUs (Intel Xeon), summing to 4.2 min.", "r²SCAN+U+rVV10 single point, 16 runs (spin-polarised): from 9 s (20 atoms, 12 k-points, light settings) to 46 s (10 atoms, 192 k-points) on 16 vCPUs, summing to 6.8 min.", "r²SCAN+U+rVV10 relaxation, 2 runs (10 atoms, 4×4×4 k-mesh, spin-polarised): 36 s (6 steps) and 69 s (12 steps) on 16 vCPUs (Intel Xeon).", "r²SCAN+U+rVV10 single point with band energies, 3 runs (20 atoms, spin-polarised): from 31 s (24 k-points, bands at 13 k-points) to 2.5 min (72 k-points, bands at 138 k-points) on 16 vCPUs (Intel Xeon), summing to 4.2 min.", "r²SCAN+U+rVV10+SOC single point with band energies (20 atoms, 24 k-points, bands at 13 k-points): 82 s on 16 vCPUs (Intel Xeon).", "Together these used 4.7 vCPU-hours."]}}